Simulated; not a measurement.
{"material": "amorphous In₀.₇Er₀.₃O₁.₅ on GaN", "family": "amorphous insulators on GaN and silicon carbide", "design": {"channel": "GaN", "host": "In", "guest": "Er", "share": 0.3, "nitrogen": 0}, "what": "one periodic stack of amorphous In₀.₇Er₀.₃O₁.₅ and GaN(0001), with two interfaces", "formula": "Er14Ga120In32H18N120O78", "method": "Quenched from the melt with the learned potential PET-MAD, and partly relaxed in r²SCAN (our DFT code) with the channel's inner planes held. The barriers use this stack's line-up, HSE06 edges for the channel, and dielectric-dependent PBE0 edges for the vibrating glass. The channel is two mirrored halves, whose backs are capped with hydrogen and face each other across a gap.", "check_against_measurements": {"summary": "Barriers for holes were compared with 18 photoemission values from three groups, mostly of simple oxides on GaN. A change of insulator within one group's values was 0.63 eV off, against 1.03 eV for predicting no change, but among the metal oxides alone it was hardly better than predicting no change. Barriers for electrons failed the same check (1.6 eV off, no better than no change), and oxynitrides, the interface's own dipole and the other properties are unchecked.", "properties": {"barrier for holes": {"bar": "missed, with an error in a change of 0.63 eV, where 0.5 was allowed and predicting no change gives 1.03", "least_change_taken_as_resolved": "0.65 eV"}}, "failed": {"barrier for electrons": "an error in a change of 1.63 eV, against a bar of 0.50 and 1.60 for predicting no change"}}, "known_limit": "Against 12 measured cases on GaN and SiC, ten of this method's conduction edges were within about 0.8 eV, as often high as low. MgO's was about 3 eV too low, and that of an oxide of Al and Ti 1.5 eV too high. So a change in the barrier for electrons between insulators was no better than predicting none. Where our DFT code holds a lanthanide's 4f shell in the core, it uses pslibrary's PAW files with an added f projector. That projector was set by agreement with VASP, so a repeat in VASP isn't wholly independent.", "caveats": ["The learned potential treated Er as Y. DFT has Er with its 4f shell in the core, so the edges leave out any 4f levels.", "By our own rule, a cell is partly crystallised if its cations' strongest Bragg peak is over half a perfect crystal's. Glassy ones have 0.15 to 0.4 of it, and some lie between.", "The hybrid's gaps of these glasses can miss those of real films by about 2 eV either way. Silica's is 9.9 eV against a measured 8.9 (Afanas'ev and Stesmans, 2000), and MgO's barriers on GaN are 2.3 eV for holes and 0.1 for electrons, against a measured 1.2 and 2.8 (Supardan and colleagues, 2019)."], "quench_ps": 13.8, "partly_crystallised": false, "strongest_bragg_peak_of_the_cations": 0.323, "barriers_ev": {"electrons": -1.035, "holes": 1.231}, "r2scan_gap_at_one_k_point_ev": 1.186, "largest_force_left_ev_angstrom": 0.083, "structure_from_learned_potential": {"lattice_angstrom": [[9.567, 5.524, 0.0], [-9.567, 5.524, 0.0], [0.0, 0.0, 47.653]], "sites_fractional": [["Ga", 0.979, 0.4864, 0.5878], ["Ga", 0.1692, 0.8281, 0.5875], ["Ga", 0.0024, 0.9989, 0.5899], ["Ga", 0.1679, 0.3322, 0.5894], ["Ga", 0.3311, 0.6622, 0.5924], ["Ga", 0.3396, 0.1634, 0.5903], ["Ga", 0.4977, 0.496, 0.5909], ["Ga", 0.6669, 0.831, 0.5892], ["Ga", 0.5081, 0.0047, 0.5886], ["Ga", 0.6865, 0.3426, 0.586], ["Ga", 0.8349, 0.6697, 0.5867], ["Ga", 0.8389, 0.1646, 0.5885], ["N", 0.1598, 0.6545, 0.5768], ["N", 0.3368, 0.9969, 0.5753], ["N", 0.171, 0.1654, 0.5764], ["N", 0.334, 0.4989, 0.5761], ["N", 0.4982, 0.8311, 0.5769], ["N", 0.5074, 0.332, 0.5771], ["N", 0.6636, 0.6636, 0.5754], ["N", 0.8358, 0.9967, 0.5754], ["N", 0.6736, 0.1674, 0.5743], ["N", 0.8357, 0.5119, 0.5708], ["N", 0.0049, 0.8361, 0.5753], ["N", 0.0022, 0.3321, 0.5753], ["Ga", 0.1658, 0.6642, 0.5352], ["Ga", 0.334, 0.0001, 0.5345], ["Ga", 0.1672, 0.1664, 0.5351], ["Ga", 0.3337, 0.5005, 0.5352], ["Ga", 0.4992, 0.8323, 0.5353], ["Ga", 0.5007, 0.3336, 0.5352], ["Ga", 0.6657, 0.6658, 0.5346], ["Ga", 0.8337, 0.9995, 0.5346], ["Ga", 0.6674, 0.1662, 0.5339], ["Ga", 0.834, 0.5017, 0.5319], ["Ga", 0.0006, 0.8341, 0.5343], ["Ga", 0.0008, 0.3332, 0.5344], ["N", 0.0, 0.5, 0.5209], ["N", 0.1667, 0.8333, 0.5209], ["N", 0.0, 0.0, 0.5209], ["N", 0.1667, 0.3333, 0.5209], ["N", 0.3333, 0.6667, 0.5209], ["N", 0.3333, 0.1667, 0.5209], ["N", 0.5, 0.5, 0.5209], ["N", 0.6667, 0.8333, 0.5209], ["N", 0.5, 0.0, 0.5209], ["N", 0.6667, 0.3333, 0.5209], ["N", 0.8333, 0.6667, 0.5209], ["N", 0.8333, 0.1667, 0.5209], ["Ga", 0.0, 0.5, 0.4798], ["Ga", 0.1667, 0.8333, 0.4798], ["Ga", 0.0, 0.0, 0.4798], ["Ga", 0.1667, 0.3333, 0.4798], ["Ga", 0.3333, 0.6667, 0.4798], ["Ga", 0.3333, 0.1667, 0.4798], ["Ga", 0.5, 0.5, 0.4798], ["Ga", 0.6667, 0.8333, 0.4798], ["Ga", 0.5, 0.0, 0.4798], ["Ga", 0.6667, 0.3333, 0.4798], ["Ga", 0.8333, 0.6667, 0.4798], ["Ga", 0.8333, 0.1667, 0.4798], ["N", 0.1667, 0.6667, 0.4664], ["N", 0.3333, 1.0, 0.4664], ["N", 0.1667, 0.1667, 0.4664], ["N", 0.3333, 0.5, 0.4664], ["N", 0.5, 0.8333, 0.4664], ["N", 0.5, 0.3333, 0.4664], ["N", 0.6667, 0.6667, 0.4664], ["N", 0.8333, 1.0, 0.4664], ["N", 0.6667, 0.1667, 0.4664], ["N", 0.8333, 0.5, 0.4664], ["N", 0.0, 0.8333, 0.4664], ["N", 1.0, 0.3333, 0.4664], ["Ga", 0.1667, 0.6667, 0.4253], ["Ga", 0.3333, 1.0, 0.4253], ["Ga", 0.1667, 0.1667, 0.4253], ["Ga", 0.3333, 0.5, 0.4253], ["Ga", 0.5, 0.8333, 0.4253], ["Ga", 0.5, 0.3333, 0.4253], ["Ga", 0.6667, 0.6667, 0.4253], ["Ga", 0.8333, 1.0, 0.4253], ["Ga", 0.6667, 0.1667, 0.4253], ["Ga", 0.8333, 0.5, 0.4253], ["Ga", 0.0, 0.8333, 0.4253], ["Ga", 1.0, 0.3333, 0.4253], ["N", 0.0, 0.5, 0.4119], ["N", 0.1667, 0.8333, 0.4119], ["N", 0.0, 0.0, 0.4119], ["N", 0.1667, 0.3333, 0.4119], ["N", 0.3333, 0.6667, 0.4119], ["N", 0.3333, 0.1667, 0.4119], ["N", 0.5, 0.5, 0.4119], ["N", 0.6667, 0.8333, 0.4119], ["N", 0.5, 0.0, 0.4119], ["N", 0.6667, 0.3333, 0.4119], ["N", 0.8333, 0.6667, 0.4119], ["N", 0.8333, 0.1667, 0.4119], ["Ga", 0.0, 0.5, 0.3708], ["Ga", 0.1667, 0.8333, 0.3708], ["Ga", 0.0, 0.0, 0.3708], ["Ga", 0.1667, 0.3333, 0.3708], ["Ga", 0.3333, 0.6667, 0.3708], ["Ga", 0.3333, 0.1667, 0.3708], ["Ga", 0.5, 0.5, 0.3708], ["Ga", 0.6667, 0.8333, 0.3708], ["Ga", 0.5, 0.0, 0.3708], ["Ga", 0.6667, 0.3333, 0.3708], ["Ga", 0.8333, 0.6667, 0.3708], ["Ga", 0.8333, 0.1667, 0.3708], ["N", 0.1667, 0.6667, 0.3574], ["N", 0.3333, 1.0, 0.3574], ["N", 0.1667, 0.1667, 0.3574], ["N", 0.3333, 0.5, 0.3574], ["N", 0.5, 0.8333, 0.3574], ["N", 0.5, 0.3333, 0.3574], ["N", 0.6667, 0.6667, 0.3574], ["N", 0.8333, 1.0, 0.3574], ["N", 0.6667, 0.1667, 0.3574], ["N", 0.8333, 0.5, 0.3574], ["N", 0.0, 0.8333, 0.3574], ["N", 1.0, 0.3333, 0.3574], ["H", 0.3333, 1.0, 0.3359], ["H", 0.1667, 0.1667, 0.3359], ["H", 0.3333, 0.5, 0.3359], ["H", 0.5, 0.8333, 0.3359], ["H", 0.6667, 0.6667, 0.3359], ["H", 0.6667, 0.1667, 0.3359], ["H", 0.8333, 0.5, 0.3359], ["H", 0.0, 0.8333, 0.3359], ["H", 1.0, 0.3333, 0.3359], ["Ga", 0.9989, 0.5014, 0.9991], ["Ga", 0.1649, 0.8322, 0.0073], ["Ga", 0.0004, 0.0055, 0.9955], ["Ga", 0.1694, 0.3375, 0.9995], ["Ga", 0.332, 0.6734, 0.9978], ["Ga", 0.3341, 0.1705, 0.9991], ["Ga", 0.5001, 0.5044, 0.0013], ["Ga", 0.6675, 0.8392, 0.0002], ["Ga", 0.5002, 0.0021, 0.9982], ["Ga", 0.6692, 0.3424, 0.999], ["Ga", 0.8327, 0.6703, 0.0008], ["Ga", 0.8349, 0.1711, 0.9988], ["N", 0.1634, 0.6653, 0.0144], ["N", 0.333, 0.002, 0.0129], ["N", 0.167, 0.1689, 0.0126], ["N", 0.3326, 0.507, 0.0132], ["N", 0.5003, 0.8379, 0.0133], ["N", 0.4998, 0.3354, 0.0135], ["N", 0.6671, 0.6719, 0.0141], ["N", 0.8358, 0.0049, 0.0127], ["N", 0.6664, 0.1708, 0.0123], ["N", 0.8361, 0.5053, 0.0139], ["N", 0.0009, 0.8398, 0.0132], ["N", 0.0017, 0.3366, 0.0129], ["Ga", 0.1664, 0.6644, 0.0552], ["Ga", 0.3356, 0.0022, 0.0548], ["Ga", 0.1663, 0.1664, 0.0535], ["Ga", 0.3328, 0.501, 0.054], ["Ga", 0.5, 0.8338, 0.0539], ["Ga", 0.5004, 0.3336, 0.0542], ["Ga", 0.6663, 0.6676, 0.0546], ["Ga", 0.8344, 0.0012, 0.0536], ["Ga", 0.667, 0.1674, 0.0535], ["Ga", 0.8339, 0.5003, 0.0543], ["Ga", 0.9982, 0.8347, 0.0547], ["Ga", 0.0002, 0.3334, 0.0539], ["N", 0.0, 0.5, 0.0679], ["N", 0.1667, 0.8333, 0.0679], ["N", 0.0, 0.0, 0.0679], ["N", 0.1667, 0.3333, 0.0679], ["N", 0.3333, 0.6667, 0.0679], ["N", 0.3333, 0.1667, 0.0679], ["N", 0.5, 0.5, 0.0679], ["N", 0.6667, 0.8333, 0.0679], ["N", 0.5, 0.0, 0.0679], ["N", 0.6667, 0.3333, 0.0679], ["N", 0.8333, 0.6667, 0.0679], ["N", 0.8333, 0.1667, 0.0679], ["Ga", 0.0, 0.5, 0.109], ["Ga", 0.1667, 0.8333, 0.109], ["Ga", 0.0, 0.0, 0.109], ["Ga", 0.1667, 0.3333, 0.109], ["Ga", 0.3333, 0.6667, 0.109], ["Ga", 0.3333, 0.1667, 0.109], ["Ga", 0.5, 0.5, 0.109], ["Ga", 0.6667, 0.8333, 0.109], ["Ga", 0.5, 0.0, 0.109], ["Ga", 0.6667, 0.3333, 0.109], ["Ga", 0.8333, 0.6667, 0.109], ["Ga", 0.8333, 0.1667, 0.109], ["N", 0.1667, 0.6667, 0.1224], ["N", 0.3333, 1.0, 0.1224], ["N", 0.1667, 0.1667, 0.1224], ["N", 0.3333, 0.5, 0.1224], ["N", 0.5, 0.8333, 0.1224], ["N", 0.5, 0.3333, 0.1224], ["N", 0.6667, 0.6667, 0.1224], ["N", 0.8333, 1.0, 0.1224], ["N", 0.6667, 0.1667, 0.1224], ["N", 0.8333, 0.5, 0.1224], ["N", 0.0, 0.8333, 0.1224], ["N", 1.0, 0.3333, 0.1224], ["Ga", 0.1667, 0.6667, 0.1635], ["Ga", 0.3333, 1.0, 0.1635], ["Ga", 0.1667, 0.1667, 0.1635], ["Ga", 0.3333, 0.5, 0.1635], ["Ga", 0.5, 0.8333, 0.1635], ["Ga", 0.5, 0.3333, 0.1635], ["Ga", 0.6667, 0.6667, 0.1635], ["Ga", 0.8333, 1.0, 0.1635], ["Ga", 0.6667, 0.1667, 0.1635], ["Ga", 0.8333, 0.5, 0.1635], ["Ga", 0.0, 0.8333, 0.1635], ["Ga", 1.0, 0.3333, 0.1635], ["N", 0.0, 0.5, 0.1769], ["N", 0.1667, 0.8333, 0.1769], ["N", 0.0, 0.0, 0.1769], ["N", 0.1667, 0.3333, 0.1769], ["N", 0.3333, 0.6667, 0.1769], ["N", 0.3333, 0.1667, 0.1769], ["N", 0.5, 0.5, 0.1769], ["N", 0.6667, 0.8333, 0.1769], ["N", 0.5, 0.0, 0.1769], ["N", 0.6667, 0.3333, 0.1769], ["N", 0.8333, 0.6667, 0.1769], ["N", 0.8333, 0.1667, 0.1769], ["Ga", 0.0, 0.5, 0.218], ["Ga", 0.1667, 0.8333, 0.218], ["Ga", 0.0, 0.0, 0.218], ["Ga", 0.1667, 0.3333, 0.218], ["Ga", 0.3333, 0.6667, 0.218], ["Ga", 0.3333, 0.1667, 0.218], ["Ga", 0.5, 0.5, 0.218], ["Ga", 0.6667, 0.8333, 0.218], ["Ga", 0.5, 0.0, 0.218], ["Ga", 0.6667, 0.3333, 0.218], ["Ga", 0.8333, 0.6667, 0.218], ["Ga", 0.8333, 0.1667, 0.218], ["N", 0.1667, 0.6667, 0.2314], ["N", 0.3333, 1.0, 0.2314], ["N", 0.1667, 0.1667, 0.2314], ["N", 0.3333, 0.5, 0.2314], ["N", 0.5, 0.8333, 0.2314], ["N", 0.5, 0.3333, 0.2314], ["N", 0.6667, 0.6667, 0.2314], ["N", 0.8333, 1.0, 0.2314], ["N", 0.6667, 0.1667, 0.2314], ["N", 0.8333, 0.5, 0.2314], ["N", 0.0, 0.8333, 0.2314], ["N", 1.0, 0.3333, 0.2314], ["H", 0.3333, 1.0, 0.2528], ["H", 0.1667, 0.1667, 0.2528], ["H", 0.3333, 0.5, 0.2528], ["H", 0.5, 0.8333, 0.2528], ["H", 0.6667, 0.6667, 0.2528], ["H", 0.6667, 0.1667, 0.2528], ["H", 0.8333, 0.5, 0.2528], ["H", 0.0, 0.8333, 0.2528], ["H", 1.0, 0.3333, 0.2528], ["In", 0.7121, 0.2147, 0.7135], ["In", 0.942, 0.3126, 0.8763], ["O", 0.0804, 0.459, 0.6829], ["O", 0.2125, 0.0498, 0.9007], ["Er", 0.0028, 0.891, 0.8888], ["Er", 0.4528, 0.381, 0.8137], ["O", 0.4351, 0.0469, 0.8442], ["O", 0.4951, 0.0173, 0.9596], ["O", 0.6843, 0.8229, 0.6274], ["O", 0.492, 0.4955, 0.6294], ["In", 0.3499, 0.3422, 0.9409], ["O", 0.0412, 0.9085, 0.7347], ["O", 0.8354, 0.685, 0.9628], ["O", 0.5526, 0.2644, 0.7924], ["O", 0.0213, 0.689, 0.8065], ["O", 0.8025, 0.8482, 0.9073], ["In", 0.2391, 0.935, 0.7123], ["O", 0.6634, 0.0507, 0.8016], ["O", 0.5007, 0.5091, 0.9631], ["In", 0.7398, 0.4298, 0.7678], ["O", 0.182, 0.9751, 0.6734], ["O", 0.5889, 0.3448, 0.8485], ["O", 0.0014, 0.9888, 0.63], ["O", 0.158, 0.3157, 0.7408], ["Er", 0.159, 0.6871, 0.8826], ["In", 0.351, 0.9704, 0.6485], ["O", 0.8419, 0.6659, 0.6256], ["In", 0.0485, 0.2757, 0.7028], ["In", 0.0536, 0.5253, 0.8196], ["In", 0.7683, 0.9958, 0.8318], ["In", 0.8782, 0.8645, 0.7094], ["O", 0.4476, 0.5531, 0.8441], ["O", 0.6537, 0.003, 0.9145], ["In", 0.9665, 0.5503, 0.7006], ["O", 0.9745, 0.1996, 0.9077], ["Er", 0.3079, 0.9916, 0.9324], ["O", 0.5828, 0.0199, 0.7395], ["Er", 0.5577, 0.8712, 0.705], ["O", 0.9636, 0.5046, 0.8585], ["O", 0.3824, 0.3616, 0.899], ["O", 0.8031, 0.6417, 0.7633], ["O", 0.4127, 0.6562, 0.7252], ["O", 0.8551, 0.3696, 0.7968], ["In", 0.2464, 0.8934, 0.8207], ["In", 0.8186, 0.9937, 0.653], ["O", 0.1529, 0.4834, 0.8967], ["O", 0.5033, 0.6699, 0.914], ["O", 0.3169, 0.8951, 0.7778], ["O", 0.2562, 0.7067, 0.8371], ["Er", 0.1903, 0.1705, 0.6547], ["O", 0.8449, 0.1859, 0.9598], ["O", 0.7688, 0.8352, 0.8053], ["O", 0.1767, 0.8197, 0.6263], ["O", 0.9307, 0.4928, 0.7431], ["O", 0.3365, 0.1446, 0.6289], ["Er", 0.6693, 0.6441, 0.65], ["Er", 0.7253, 0.2295, 0.6471], ["O", 0.7845, 0.3736, 0.6834], ["In", 0.0149, 0.8147, 0.6483], ["O", 0.5855, 0.8551, 0.8546], ["O", 0.3548, 0.8508, 0.9031], ["O", 0.6936, 0.37, 0.9612], ["Er", 0.631, 0.6999, 0.8787], ["In", 0.845, 0.0181, 0.9343], ["In", 0.9361, 0.8136, 0.8242], ["O", 0.6107, 0.2888, 0.7375], ["O", 0.4884, 0.746, 0.7833], ["In", 0.7573, 0.0372, 0.7654], ["O", 0.9858, 0.0771, 0.685], ["In", 0.3179, 0.7161, 0.7581], ["O", 0.8783, 0.2085, 0.7336], ["Er", 0.3758, 0.4454, 0.7322], ["Er", 0.1315, 0.1049, 0.7624], ["O", 0.8258, 0.387, 0.6154], ["In", 0.5369, 0.9971, 0.8787], ["In", 0.2717, 0.4193, 0.8722], ["O", 0.5358, 0.0507, 0.6266], ["O", 0.7497, 0.1592, 0.8563], ["In", 0.4833, 0.8221, 0.9364], ["O", 0.8481, 0.1538, 0.627], ["O", 0.3145, 0.7216, 0.9625], ["O", 0.5002, 0.1444, 0.9044], ["O", 0.1854, 0.35, 0.9606], ["O", 0.5073, 0.4935, 0.7698], ["O", 0.6651, 0.8452, 0.9613], ["O", 0.1638, 0.3194, 0.6281], ["In", 0.6555, 0.7064, 0.7718], ["O", 0.9548, 0.0104, 0.8465], ["O", 0.9994, 0.0081, 0.9578], ["In", 0.4675, 0.104, 0.7615], ["O", 0.9124, 0.7052, 0.6856], ["O", 0.2597, 0.2606, 0.7921], ["O", 0.0921, 0.3546, 0.8416], ["O", 0.4033, 0.9308, 0.6884], ["O", 0.3126, 0.1135, 0.7377], ["O", 0.2867, 0.2564, 0.8473], ["In", 0.002, 0.3553, 0.766], ["In", 0.4395, 0.7195, 0.8246], ["O", 0.111, 0.8479, 0.8545], ["O", 0.8387, 0.3781, 0.9086], ["In", 0.25, 0.4938, 0.6546], ["O", 0.9637, 0.1519, 0.7849], ["O", 0.7344, 0.8704, 0.7399], ["O", 0.0191, 0.7163, 0.9096], ["O", 0.71, 0.8106, 0.6825], ["O", 0.7094, 0.0742, 0.681], ["O", 0.1649, 0.5431, 0.7814], ["In", 0.0385, 0.3667, 0.9366], ["Er", 0.77, 0.4899, 0.8743], ["O", 0.17, 0.7332, 0.728], ["In", 0.6467, 0.2103, 0.8245], ["In", 0.8673, 0.5507, 0.9376], ["In", 0.665, 0.6716, 0.9405], ["O", 0.1016, 0.9542, 0.7963], ["O", 0.6995, 0.5537, 0.9097], ["In", 0.1023, 0.183, 0.8232], ["In", 0.3871, 0.1913, 0.8755], ["Er", 0.6712, 0.1996, 0.9355], ["O", 0.8086, 0.6935, 0.8573], ["Er", 0.0318, 0.7376, 0.7631], ["O", 0.2723, 0.3608, 0.6852], ["O", 0.0067, 0.5073, 0.9603], ["O", 0.3305, 0.6662, 0.631], ["O", 0.3397, 0.1687, 0.9603]]}, "structure_after_r2scan": {"lattice_angstrom": [[9.567, 5.524, 0.0], [-9.567, 5.524, 0.0], [0.0, 0.0, 47.653]], "sites_fractional": [["Ga", 0.9769, 0.4838, 0.5882], ["Ga", 0.1673, 0.826, 0.5878], ["Ga", 0.0005, 0.9969, 0.59], ["Ga", 0.166, 0.3294, 0.5895], ["Ga", 0.3282, 0.6589, 0.5925], ["Ga", 0.3364, 0.1613, 0.5908], ["Ga", 0.496, 0.4938, 0.5911], ["Ga", 0.6647, 0.8287, 0.5892], ["Ga", 0.5047, 0.0023, 0.5883], ["Ga", 0.6836, 0.3401, 0.5862], ["Ga", 0.833, 0.6674, 0.5868], ["Ga", 0.8369, 0.1618, 0.5884], ["N", 0.1581, 0.6528, 0.5771], ["N", 0.3341, 0.9955, 0.5755], ["N", 0.1688, 0.1631, 0.5765], ["N", 0.3323, 0.4966, 0.5764], ["N", 0.4958, 0.8287, 0.5771], ["N", 0.5048, 0.3295, 0.5774], ["N", 0.662, 0.6616, 0.5755], ["N", 0.834, 0.994, 0.5754], ["N", 0.6716, 0.1653, 0.5744], ["N", 0.834, 0.5089, 0.5712], ["N", 0.0032, 0.834, 0.5756], ["N", 0.0003, 0.33, 0.5755], ["Ga", 0.1657, 0.664, 0.5352], ["Ga", 0.3336, 0.0, 0.5345], ["Ga", 0.1669, 0.1661, 0.5351], ["Ga", 0.3334, 0.5001, 0.5352], ["Ga", 0.4989, 0.8321, 0.5353], ["Ga", 0.5004, 0.3332, 0.5352], ["Ga", 0.6655, 0.6655, 0.5346], ["Ga", 0.8336, 0.999, 0.5345], ["Ga", 0.6673, 0.1661, 0.5338], ["Ga", 0.834, 0.5016, 0.532], ["Ga", 0.0005, 0.8339, 0.5344], ["Ga", 0.0005, 0.3332, 0.5344], ["N", 0.0, 0.5, 0.5209], ["N", 0.1667, 0.8333, 0.5209], ["N", 0.0, 0.0, 0.5209], ["N", 0.1667, 0.3333, 0.5209], ["N", 0.3333, 0.6667, 0.5209], ["N", 0.3333, 0.1667, 0.5209], ["N", 0.5, 0.5, 0.5209], ["N", 0.6667, 0.8333, 0.5209], ["N", 0.5, 0.0, 0.5209], ["N", 0.6667, 0.3333, 0.5209], ["N", 0.8333, 0.6667, 0.5209], ["N", 0.8333, 0.1667, 0.5209], ["Ga", 0.0, 0.5, 0.4798], ["Ga", 0.1667, 0.8333, 0.4798], ["Ga", 0.0, 0.0, 0.4798], ["Ga", 0.1667, 0.3333, 0.4798], ["Ga", 0.3333, 0.6667, 0.4798], ["Ga", 0.3333, 0.1667, 0.4798], ["Ga", 0.5, 0.5, 0.4798], ["Ga", 0.6667, 0.8333, 0.4798], ["Ga", 0.5, 0.0, 0.4798], ["Ga", 0.6667, 0.3333, 0.4798], ["Ga", 0.8333, 0.6667, 0.4798], ["Ga", 0.8333, 0.1667, 0.4798], ["N", 0.1667, 0.6667, 0.4664], ["N", 0.3333, 1.0, 0.4664], ["N", 0.1667, 0.1667, 0.4664], ["N", 0.3333, 0.5, 0.4664], ["N", 0.5, 0.8333, 0.4664], ["N", 0.5, 0.3333, 0.4664], ["N", 0.6667, 0.6667, 0.4664], ["N", 0.8333, 1.0, 0.4664], ["N", 0.6667, 0.1667, 0.4664], ["N", 0.8333, 0.5, 0.4664], ["N", 0.0, 0.8333, 0.4664], ["N", 1.0, 0.3333, 0.4664], ["Ga", 0.1667, 0.6667, 0.4253], ["Ga", 0.3333, 1.0, 0.4253], ["Ga", 0.1667, 0.1667, 0.4253], ["Ga", 0.3333, 0.5, 0.4253], ["Ga", 0.5, 0.8333, 0.4253], ["Ga", 0.5, 0.3333, 0.4253], ["Ga", 0.6667, 0.6667, 0.4253], ["Ga", 0.8333, 1.0, 0.4253], ["Ga", 0.6667, 0.1667, 0.4253], ["Ga", 0.8333, 0.5, 0.4253], ["Ga", 0.0, 0.8333, 0.4253], ["Ga", 1.0, 0.3333, 0.4253], ["N", 0.0, 0.5, 0.4119], ["N", 0.1667, 0.8333, 0.4119], ["N", 0.0, 0.0, 0.4119], ["N", 0.1667, 0.3333, 0.4119], ["N", 0.3333, 0.6667, 0.4119], ["N", 0.3333, 0.1667, 0.4119], ["N", 0.5, 0.5, 0.4119], ["N", 0.6667, 0.8333, 0.4119], ["N", 0.5, 0.0, 0.4119], ["N", 0.6667, 0.3333, 0.4119], ["N", 0.8333, 0.6667, 0.4119], ["N", 0.8333, 0.1667, 0.4119], ["Ga", 0.0, 0.5, 0.3708], ["Ga", 0.1667, 0.8333, 0.3708], ["Ga", 0.0, 0.0, 0.3708], ["Ga", 0.1667, 0.3333, 0.3708], ["Ga", 0.3333, 0.6667, 0.3708], ["Ga", 0.3333, 0.1667, 0.3708], ["Ga", 0.5, 0.5, 0.3708], ["Ga", 0.6667, 0.8333, 0.3708], ["Ga", 0.5, 0.0, 0.3708], ["Ga", 0.6667, 0.3333, 0.3708], ["Ga", 0.8333, 0.6667, 0.3708], ["Ga", 0.8333, 0.1667, 0.3708], ["N", 0.1667, 0.6667, 0.3574], ["N", 0.3333, 1.0, 0.3574], ["N", 0.1667, 0.1667, 0.3574], ["N", 0.3333, 0.5, 0.3574], ["N", 0.5, 0.8333, 0.3574], ["N", 0.5, 0.3333, 0.3574], ["N", 0.6667, 0.6667, 0.3574], ["N", 0.8333, 1.0, 0.3574], ["N", 0.6667, 0.1667, 0.3574], ["N", 0.8333, 0.5, 0.3574], ["N", 0.0, 0.8333, 0.3574], ["N", 1.0, 0.3333, 0.3574], ["H", 0.3333, 1.0, 0.3359], ["H", 0.1667, 0.1667, 0.3359], ["H", 0.3333, 0.5, 0.3359], ["H", 0.5, 0.8333, 0.3359], ["H", 0.6667, 0.6667, 0.3359], ["H", 0.6667, 0.1667, 0.3359], ["H", 0.8333, 0.5, 0.3359], ["H", 0.0, 0.8333, 0.3359], ["H", 1.0, 0.3333, 0.3359], ["Ga", 0.9988, 0.5011, 0.9989], ["Ga", 0.1655, 0.8324, 0.0071], ["Ga", 0.9997, 0.0057, 0.996], ["Ga", 0.1695, 0.3378, 0.9998], ["Ga", 0.3322, 0.6732, 0.9985], ["Ga", 0.3336, 0.1698, 0.9991], ["Ga", 0.5007, 0.5041, 0.0015], ["Ga", 0.6675, 0.8387, 0.0003], ["Ga", 0.5008, 0.0028, 0.9982], ["Ga", 0.6686, 0.3408, 0.9988], ["Ga", 0.8334, 0.6702, 0.0004], ["Ga", 0.8347, 0.1706, 0.9988], ["N", 0.1631, 0.6648, 0.0143], ["N", 0.3336, 0.0021, 0.0129], ["N", 0.1671, 0.169, 0.0126], ["N", 0.3336, 0.5068, 0.0133], ["N", 0.5006, 0.8384, 0.0133], ["N", 0.4999, 0.3347, 0.0134], ["N", 0.6681, 0.6719, 0.0139], ["N", 0.8352, 0.0048, 0.0129], ["N", 0.6669, 0.1707, 0.0123], ["N", 0.8357, 0.5046, 0.0135], ["N", 0.0009, 0.8395, 0.013], ["N", 0.0015, 0.3364, 0.0127], ["Ga", 0.1661, 0.6642, 0.0552], ["Ga", 0.3357, 0.0023, 0.0548], ["Ga", 0.1662, 0.1667, 0.0536], ["Ga", 0.3331, 0.501, 0.0541], ["Ga", 0.5002, 0.8341, 0.054], ["Ga", 0.5004, 0.3334, 0.0542], ["Ga", 0.6667, 0.6676, 0.0545], ["Ga", 0.8339, 0.001, 0.0537], ["Ga", 0.6671, 0.1674, 0.0535], ["Ga", 0.8337, 0.5002, 0.0541], ["Ga", 0.9982, 0.8347, 0.0546], ["Ga", 0.0001, 0.3334, 0.0539], ["N", 0.0, 0.5, 0.0679], ["N", 0.1667, 0.8333, 0.0679], ["N", 0.0, 0.0, 0.0679], ["N", 0.1667, 0.3333, 0.0679], ["N", 0.3333, 0.6667, 0.0679], ["N", 0.3333, 0.1667, 0.0679], ["N", 0.5, 0.5, 0.0679], ["N", 0.6667, 0.8333, 0.0679], ["N", 0.5, 0.0, 0.0679], ["N", 0.6667, 0.3333, 0.0679], ["N", 0.8333, 0.6667, 0.0679], ["N", 0.8333, 0.1667, 0.0679], ["Ga", 0.0, 0.5, 0.109], ["Ga", 0.1667, 0.8333, 0.109], ["Ga", 0.0, 0.0, 0.109], ["Ga", 0.1667, 0.3333, 0.109], ["Ga", 0.3333, 0.6667, 0.109], ["Ga", 0.3333, 0.1667, 0.109], ["Ga", 0.5, 0.5, 0.109], ["Ga", 0.6667, 0.8333, 0.109], ["Ga", 0.5, 0.0, 0.109], ["Ga", 0.6667, 0.3333, 0.109], ["Ga", 0.8333, 0.6667, 0.109], ["Ga", 0.8333, 0.1667, 0.109], ["N", 0.1667, 0.6667, 0.1224], ["N", 0.3333, 1.0, 0.1224], ["N", 0.1667, 0.1667, 0.1224], ["N", 0.3333, 0.5, 0.1224], ["N", 0.5, 0.8333, 0.1224], ["N", 0.5, 0.3333, 0.1224], ["N", 0.6667, 0.6667, 0.1224], ["N", 0.8333, 1.0, 0.1224], ["N", 0.6667, 0.1667, 0.1224], ["N", 0.8333, 0.5, 0.1224], ["N", 0.0, 0.8333, 0.1224], ["N", 1.0, 0.3333, 0.1224], ["Ga", 0.1667, 0.6667, 0.1635], ["Ga", 0.3333, 1.0, 0.1635], ["Ga", 0.1667, 0.1667, 0.1635], ["Ga", 0.3333, 0.5, 0.1635], ["Ga", 0.5, 0.8333, 0.1635], ["Ga", 0.5, 0.3333, 0.1635], ["Ga", 0.6667, 0.6667, 0.1635], ["Ga", 0.8333, 1.0, 0.1635], ["Ga", 0.6667, 0.1667, 0.1635], ["Ga", 0.8333, 0.5, 0.1635], ["Ga", 0.0, 0.8333, 0.1635], ["Ga", 1.0, 0.3333, 0.1635], ["N", 0.0, 0.5, 0.1769], ["N", 0.1667, 0.8333, 0.1769], ["N", 0.0, 0.0, 0.1769], ["N", 0.1667, 0.3333, 0.1769], ["N", 0.3333, 0.6667, 0.1769], ["N", 0.3333, 0.1667, 0.1769], ["N", 0.5, 0.5, 0.1769], ["N", 0.6667, 0.8333, 0.1769], ["N", 0.5, 0.0, 0.1769], ["N", 0.6667, 0.3333, 0.1769], ["N", 0.8333, 0.6667, 0.1769], ["N", 0.8333, 0.1667, 0.1769], ["Ga", 0.0, 0.5, 0.218], ["Ga", 0.1667, 0.8333, 0.218], ["Ga", 0.0, 0.0, 0.218], ["Ga", 0.1667, 0.3333, 0.218], ["Ga", 0.3333, 0.6667, 0.218], ["Ga", 0.3333, 0.1667, 0.218], ["Ga", 0.5, 0.5, 0.218], ["Ga", 0.6667, 0.8333, 0.218], ["Ga", 0.5, 0.0, 0.218], ["Ga", 0.6667, 0.3333, 0.218], ["Ga", 0.8333, 0.6667, 0.218], ["Ga", 0.8333, 0.1667, 0.218], ["N", 0.1667, 0.6667, 0.2314], ["N", 0.3333, 1.0, 0.2314], ["N", 0.1667, 0.1667, 0.2314], ["N", 0.3333, 0.5, 0.2314], ["N", 0.5, 0.8333, 0.2314], ["N", 0.5, 0.3333, 0.2314], ["N", 0.6667, 0.6667, 0.2314], ["N", 0.8333, 1.0, 0.2314], ["N", 0.6667, 0.1667, 0.2314], ["N", 0.8333, 0.5, 0.2314], ["N", 0.0, 0.8333, 0.2314], ["N", 1.0, 0.3333, 0.2314], ["H", 0.3333, 1.0, 0.2528], ["H", 0.1667, 0.1667, 0.2528], ["H", 0.3333, 0.5, 0.2528], ["H", 0.5, 0.8333, 0.2528], ["H", 0.6667, 0.6667, 0.2528], ["H", 0.6667, 0.1667, 0.2528], ["H", 0.8333, 0.5, 0.2528], ["H", 0.0, 0.8333, 0.2528], ["H", 1.0, 0.3333, 0.2528], ["In", 0.6899, 0.19, 0.7126], ["In", 0.9367, 0.3083, 0.8756], ["O", 0.0575, 0.4419, 0.681], ["O", 0.205, 0.0333, 0.9], ["Er", 0.9967, 0.8799, 0.8882], ["Er", 0.4472, 0.3787, 0.8138], ["O", 0.4308, 0.0432, 0.8457], ["O", 0.4945, 0.0154, 0.9595], ["O", 0.6788, 0.8181, 0.6276], ["O", 0.4911, 0.4935, 0.6296], ["In", 0.3494, 0.3415, 0.9412], ["O", 0.0325, 0.8979, 0.7368], ["O", 0.8329, 0.6771, 0.9622], ["O", 0.549, 0.2651, 0.7932], ["O", 0.023, 0.7046, 0.8028], ["O", 0.7997, 0.8436, 0.9067], ["In", 0.2416, 0.9395, 0.7133], ["O", 0.6631, 0.0545, 0.8019], ["O", 0.5034, 0.5052, 0.9632], ["In", 0.7284, 0.422, 0.7668], ["O", 0.176, 0.9705, 0.6744], ["O", 0.5899, 0.3459, 0.8489], ["O", 0.9977, 0.9861, 0.6304], ["O", 0.1452, 0.3062, 0.741], ["Er", 0.1521, 0.6812, 0.882], ["In", 0.3464, 0.9693, 0.6491], ["O", 0.8376, 0.6645, 0.6258], ["In", 0.0363, 0.2658, 0.7029], ["In", 0.0466, 0.5357, 0.8177], ["In", 0.7635, 0.9933, 0.8323], ["In", 0.872, 0.8571, 0.7102], ["O", 0.4429, 0.5457, 0.8448], ["O", 0.6479, 0.9953, 0.9146], ["In", 0.9307, 0.5221, 0.6962], ["O", 0.9693, 0.1981, 0.9079], ["Er", 0.3157, 0.9969, 0.932], ["O", 0.5702, 0.0015, 0.7401], ["Er", 0.5507, 0.8596, 0.7054], ["O", 0.9587, 0.4991, 0.8567], ["O", 0.3647, 0.3464, 0.899], ["O", 0.7913, 0.6321, 0.7611], ["O", 0.4119, 0.6506, 0.7268], ["O", 0.8568, 0.3762, 0.7946], ["In", 0.2419, 0.8972, 0.8216], ["In", 0.8135, 0.9867, 0.6534], ["O", 0.1474, 0.4823, 0.896], ["O", 0.499, 0.664, 0.9138], ["O", 0.3267, 0.9031, 0.7816], ["O", 0.2472, 0.7017, 0.8369], ["Er", 0.1806, 0.1633, 0.6551], ["O", 0.8415, 0.1822, 0.9597], ["O", 0.7708, 0.8427, 0.8028], ["O", 0.1738, 0.8174, 0.6267], ["O", 0.9232, 0.4942, 0.7394], ["O", 0.3266, 0.1399, 0.6295], ["Er", 0.6664, 0.6438, 0.6495], ["Er", 0.716, 0.2165, 0.6458], ["O", 0.7492, 0.3481, 0.6822], ["In", 0.0111, 0.8115, 0.6485], ["O", 0.5817, 0.8474, 0.855], ["O", 0.345, 0.8425, 0.9033], ["O", 0.6873, 0.3583, 0.9607], ["Er", 0.6278, 0.6933, 0.8791], ["In", 0.8425, 0.0143, 0.9339], ["In", 0.931, 0.8147, 0.8235], ["O", 0.6031, 0.2735, 0.738], ["O", 0.4842, 0.7399, 0.785], ["In", 0.7526, 0.0293, 0.7659], ["O", 0.978, 0.0663, 0.6857], ["In", 0.3235, 0.7252, 0.7597], ["O", 0.8661, 0.2051, 0.7333], ["Er", 0.3625, 0.4405, 0.7356], ["Er", 0.1285, 0.1026, 0.7637], ["O", 0.8208, 0.3819, 0.6163], ["In", 0.5307, 0.9881, 0.8793], ["In", 0.2628, 0.41, 0.8717], ["O", 0.5288, 0.047, 0.6264], ["O", 0.7415, 0.1513, 0.8567], ["In", 0.4775, 0.8146, 0.9364], ["O", 0.8431, 0.1469, 0.627], ["O", 0.3114, 0.7151, 0.9628], ["O", 0.4961, 0.1389, 0.9053], ["O", 0.1853, 0.3505, 0.9608], ["O", 0.5035, 0.4903, 0.7704], ["O", 0.6624, 0.8415, 0.9612], ["O", 0.1593, 0.311, 0.6281], ["In", 0.6499, 0.7025, 0.7713], ["O", 0.9441, 0.9995, 0.8481], ["O", 0.9927, 0.0034, 0.9584], ["In", 0.4628, 0.0991, 0.7633], ["O", 0.902, 0.6952, 0.6852], ["O", 0.2591, 0.2722, 0.7904], ["O", 0.0863, 0.3366, 0.8425], ["O", 0.4083, 0.9395, 0.689], ["O", 0.306, 0.1112, 0.7399], ["O", 0.2894, 0.2489, 0.846], ["In", 0.9968, 0.3473, 0.766], ["In", 0.4306, 0.7107, 0.8262], ["O", 0.0997, 0.8318, 0.8544], ["O", 0.8258, 0.3697, 0.907], ["In", 0.2394, 0.4835, 0.6548], ["O", 0.9592, 0.146, 0.7843], ["O", 0.7252, 0.8645, 0.7392], ["O", 0.9938, 0.6918, 0.9058], ["O", 0.7003, 0.7985, 0.6834], ["O", 0.7022, 0.061, 0.6803], ["O", 0.1553, 0.5446, 0.7798], ["In", 0.0392, 0.3654, 0.9365], ["Er", 0.7711, 0.4927, 0.8739], ["O", 0.1914, 0.7488, 0.7307], ["In", 0.6356, 0.2043, 0.826], ["In", 0.8553, 0.5372, 0.9369], ["In", 0.6639, 0.6697, 0.9402], ["O", 0.112, 0.9874, 0.8025], ["O", 0.6871, 0.5483, 0.908], ["In", 0.1012, 0.1678, 0.8235], ["In", 0.3833, 0.1863, 0.876], ["Er", 0.6723, 0.1931, 0.9351], ["O", 0.7988, 0.687, 0.8556], ["Er", 0.0151, 0.7087, 0.7584], ["O", 0.2578, 0.3519, 0.6859], ["O", 0.0005, 0.5021, 0.9599], ["O", 0.3205, 0.6563, 0.6314], ["O", 0.3341, 0.1637, 0.9602]]}, "definitions": "The barrier for holes is the channel's valence edge less the insulator's, and that for electrons is the insulator's conduction edge less the channel's. By our own rule, the glass's valence edge passes over one filled level for every 20 anions, which in oxides usually puts it 0.2 to 0.7 eV under the highest, and with nitrogen can put it further. Its conduction edge passes over up to as many empty levels that are spread over fewer than ten atoms.", "run_times": ["r²SCAN and HSE06 on the channel's crystal in our DFT code (4 atoms): 11 s on 16 vCPUs (Intel Xeon).", "melt, quench and vibrations of the glass with PET-MAD, 6 runs (110 atoms): 1,863 to 2,086 s each on 4 vCPUs (AMD EPYC).", "r²SCAN relaxation of the glass in our DFT code, 6 runs (110 atoms): 272 to 1,212 s each on 16 vCPUs (Intel Xeon).", "levels of the glass in our DFT code, once with HSE06 and twice with dielectric-dependent PBE0, 6 runs (110 atoms): 610 to 817 s each on 16 vCPUs (Intel Xeon).", "melt and quench of the insulator on the channel with PET-MAD, 10 runs (292 atoms): 490 to 2,083 s each on 16 vCPUs (AMD EPYC, Intel Xeon).", "r²SCAN relaxation of the stack in our DFT code, 10 runs (382 atoms): 544 to 1,823 s each on 16 vCPUs (Intel Xeon)."]}